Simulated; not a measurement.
{"formula": "NiOTe", "space_group": "P4/nmm", "property": "relaxed structure and formation energy", "method": {"name": "r²SCAN", "program": "dft", "known_error": "On oxides and halides in our tests, it missed measured formation enthalpies by 0.07 eV per atom and volumes by 1% on average. Its competing phases and elements may have used any of our builds. Put on one zero, their energies agreed within 0.13 meV per atom in nine of ten, but about one magnetic run in fifty ended in another state."}, "notes": ["A learned potential took the relaxation's first steps, and DFT finished it. No distortion of lower symmetry was looked for, except any that an order of spins or orbitals brings, so the crystal may be unstable against one.", "The values with spin–orbit coupling rest on a further run, with no atom moved and the spins started along c. All the others leave it out.", "The hull is built from a list of measured and predicted phases of these elements, in the same method. Most of those were relaxed by a learned potential and then loosely by DFT, which in a few left the potential's cell as it was.", "In our tests the cohesive energies of 22 transition metals missed by 0.4 eV per atom on average, and a compound carries its elements' errors in proportion.", "The states at the Fermi level are averaged over about 0.1 eV.", "Our list of phases has no other structure of this formula, so none was compared.", "Without a U, r²SCAN can turn an insulating oxide or halide with moments into a metal.", "r²SCAN can give a metal moments that are too large, or that the real one lacks, and can choose the wrong order."], "values": {"formation_energy_eV_per_atom": -0.502, "energy_above_hull_meV_per_atom": 278, "cohesive_energy_eV_per_atom": 3.76, "band_gap_eV": 0.0, "states_at_fermi_level_per_eV_per_atom": 0.25, "unenhanced_sommerfeld_coefficient_mJ_per_K2_per_mol_of_atoms": 0.58, "density_g_per_cm3": 6.39, "volume_Å3_per_atom": 17.53, "magnetic_order": "antiferromagnetic", "kind_of_order_is_decided_in_this_method": true, "net_moment_μB_per_formula_unit": 0.0, "formation_energy_with_spin_orbit_eV_per_atom": -0.5, "band_gap_with_spin_orbit_eV": 0.0, "states_at_fermi_level_with_spin_orbit_per_eV_per_atom": 0.26, "dimensions_of_bonding": 3, "is_polar": false, "nearest_neighbours_Å": {"Ni–O": 2.02, "Ni–Te": 2.6}, "neighbours": {"Ni": "4 O at 2.02 Å and 1 Te at 2.60 Å [NiO₄Te square pyramid]", "O": "4 Ni at 2.02 Å", "Te": "1 Ni at 2.60 Å and 4 Te at 2.91 Å"}, "shortest_distances_of_other_pairs_Å": {"Ni–Ni": 2.9}, "lowest_mixture_of_other_formulas": [{"formula": "NiTe2", "space_group": "P-3m1", "share_of_atoms": 0.4, "formation_energy_eV_per_atom": -0.225, "structure_is_from": "the Materials Project"}, {"formula": "NiO", "space_group": "Fm-3m", "share_of_atoms": 0.311, "formation_energy_eV_per_atom": -1.167, "structure_is_from": "the Materials Project"}, {"formula": "Ni2Te3O8", "space_group": "C2/c", "share_of_atoms": 0.289, "formation_energy_eV_per_atom": -1.132, "structure_is_from": "the Materials Project"}], "energy_above_that_mixture_meV_per_atom": 278}, "structure": {"origin_choice": 2, "cell": {"a": 3.99, "c": 6.607}, "sites": [["Ni", "2c", 0.25, 0.25, 0.0514], ["O", "2a", 0.75, 0.25, 0], ["Te", "2c", 0.25, 0.25, 0.4446]], "relaxed_in": "r²SCAN", "before_relaxation": {"source": "a calculated one from the Alexandria database", "space_group": "P4/nmm", "origin_choice": 2, "cell": {"a": 4.018, "c": 7.037}, "sites": [["Ni", "2c", 0.25, 0.25, 0.0466], ["O", "2a", 0.75, 0.25, 0], ["Te", "2c", 0.25, 0.25, 0.443]]}}, "notes_on_the_results": {"notes": ["Through its 4 O and 1 Te, Ni shares edges with 4 Ni, and corners with 4 Ni (Ni–O–Ni 161°).", "The formation energy is relative to ferromagnetic fcc Ni, O₂ molecules and trigonal Te.", "Its electrons could fill whole bands, but these overlap the next by at least 1.22 eV."]}, "run_times": {"relaxation_and_ground_state": ["The learned potential PET-OMat, first guess at the structure, which DFT may not use (6 atoms): 9 s on 4 vCPUs (AMD EPYC).", "r²SCAN single point, 12 runs: from 6 s (6 atoms, 294 k-points, light settings) to 22 s (6 atoms, 810 k-points, spin-polarised) on 4 vCPUs (AMD EPYC), summing to 2.8 min.", "r²SCAN single point, 3 runs (12 atoms, spin-polarised): from 7 s (150 k-points, light settings) to 10 s (486 k-points) on 16 vCPUs (AMD EPYC), summing to 26 s.", "r²SCAN relaxation, 3 runs (spin-polarised): from 10 s (6 atoms, 384 k-points, 7 steps) to 22 s (12 atoms, 486 k-points, 5 steps) on 16 vCPUs (AMD EPYC), summing to 45 s.", "r²SCAN single point with band energies (12 atoms, 486 k-points, bands at 123 k-points, spin-polarised): 20 s on 16 vCPUs (AMD EPYC).", "r²SCAN single point with density of states (12 atoms, 150 k-points, 1,200-point k-mesh for the density of states, spin-polarised): 17 s on 16 vCPUs (AMD EPYC).", "r²SCAN+SOC single point with density of states (12 atoms, 150 k-points, 1,200-point k-mesh for the density of states): 49 s on 16 vCPUs (AMD EPYC).", "Together these used 53 vCPU-minutes."]}}